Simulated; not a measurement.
{"formula": "LuCuS2", "space_group": "Pnma", "property": "elastic stiffness", "method": {"name": "r²SCAN, from the stresses under strains of about 1% with the atoms relaxed, at 0 K", "program": "dft", "known_error": "In our tests of r²SCAN on semiconductors and insulators without moments, the bulk modulus was typically 6% from the measured one (167 crystals), and the shear modulus 4%, mostly too high (57)."}, "notes": ["The constants are the independent ones, in Voigt's notation, with x along a and y in the plane of a and b.", "The first three moduli are a polycrystal's, as Hill's means of Reuss's and Voigt's bounds, and they give the sound speeds and the Debye temperature. The hydrostatic bulk modulus is a single crystal's, in the limit of zero pressure. The minimum conductivity is Cahill's estimate of what vibrations alone would carry in the same solid fully disordered, at high temperature, and isn't the crystal's.", "An elastically stable crystal can still have unstable vibrations.", "The remaining notes are on the crystal's structure and ground state.", "r²SCAN puts Cu's and Ag's filled d levels too high, so such a compound's gap is typically 0.6 to 1.1 eV too narrow, and can close."], "structure": {"cell": {"a": 13.126, "b": 3.876, "c": 6.192}, "sites": [["Lu", "4c", 0.1342, 0.25, -0.001], ["Cu", "4c", 0.4539, 0.25, 0.117], ["S", "4c", 0.2937, 0.25, 0.2626], ["S", "4c", 0.4599, 0.25, 0.7407]], "relaxed_in": "r²SCAN", "starting_structure": "a measured one from the Crystallography Open Database"}, "values": {"bulk_modulus_GPa": 80.2, "shear_modulus_GPa": 38.0, "young_modulus_GPa": 98.5, "poisson_ratio": 0.3, "elastically_stable": true, "elastic_constants_GPa": {"C11": 120, "C12": 48.3, "C13": 60.6, "C22": 141, "C23": 50.6, "C33": 146, "C44": 30.9, "C55": 48.0, "C66": 32.4}, "density_g_per_cm3": 6.38, "hydrostatic_bulk_modulus_GPa": 79.9, "bulk_modulus_bounds_GPa": [79.9, 80.6], "shear_modulus_bounds_GPa": [37.3, 38.7], "universal_anisotropy_index": 0.19, "bulk_over_shear_modulus": 2.11, "young_moduli_along_x_y_z_GPa": [88.3, 115, 109], "linear_compressibilities_along_x_y_z_per_TPa": [4.98, 4.2, 3.33], "longitudinal_sound_speed_km_per_s": 4.53, "transverse_sound_speed_km_per_s": 2.44, "mean_sound_speed_km_per_s": 2.72, "debye_temperature_K": 300, "minimum_lattice_thermal_conductivity_W_per_m_K": 0.72}, "ground_state": {"method": "r²SCAN", "program": "dft", "energy_above_hull_meV_per_atom": 0, "magnetic_order": "none"}, "run_times": {"this_property": ["r²SCAN relaxation in a fixed cell for the elastic constants, 6 runs (16 atoms, 64 k-points): from 40 s (5 steps) to 3.5 min (4 steps) on 4 vCPUs, summing to 8.5 min.", "r²SCAN relaxation in a fixed cell for the elastic constants (16 atoms, 64 k-points, 4 steps): 12 s on 16 vCPUs (Intel Xeon 6975P-C).", "Together these used 37 vCPU-minutes."]}}